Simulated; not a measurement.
{"formula": "ScCu5Ga2", "space_group": "P4/mmm", "property": "plasma frequency and Fermi velocity", "method": {"name": "r²SCAN", "program": "The DFT code and BoltzTraP2 26.3.1", "known_error": "In our tests on 28 metals, its plasma frequencies missed the measured ones by 13% in the median and were mostly too high, most of all in the magnets Fe and FeSn, at 1.7 and 2.6 times the measured."}, "notes": ["BoltzTraP2 interpolated the bands from 450 irreducible k-points. The sums over the Fermi surface are at 300 K, without spin–orbit coupling. The plasma frequency is Drude's, unscreened. All electrons are taken to have one mean free path λ, which isn't calculated. Correlations that make electrons heavier are left out."], "values": {"plasma_frequency_eV": 4.97, "rms_fermi_velocity_1e5_m_per_s": 6.9, "resistivity_times_mean_free_path_1e-16_ohm_m2": 14.7, "lowest_plasma_frequency_eV": 4.4, "highest_plasma_frequency_eV": 5.23, "resistivity_times_mean_free_path_along_best_axis_1e-16_ohm_m2": 13.8, "resistivity_times_mean_free_path_along_worst_axis_1e-16_ohm_m2": 16.9}, "structure": {"cell": {"a": 4.242, "c": 5.974}, "sites": [["Sc", "1a", 0, 0, 0], ["Cu", "1d", 0.5, 0.5, 0.5], ["Cu", "4i", 0, 0.5, 0.271], ["Ga", "1b", 0, 0, 0.5], ["Ga", "1c", 0.5, 0.5, 0]], "relaxed_in": "r²SCAN", "starting_structure": "a calculated one from the Open Quantum Materials Database"}, "ground_state": {"method": "r²SCAN", "program": "dft", "energy_above_hull_meV_per_atom": 77, "magnetic_order": "none"}, "notes_on_the_results": {"notes": ["The plasma frequency is 5.23 eV in the ab plane and 4.40 along c, with a root mean square of 4.97. On their own k-mesh, these sums have 0.27 states per eV and atom at the Fermi level.", "The resistivity times λ is 13.8 × 10⁻¹⁶ Ω m² in the ab plane and 16.9 along c, with a harmonic mean of 14.7."]}, "run_times": {"this_property": ["r²SCAN single point with band energies, 2 runs (8 atoms, 392 k-points): 13 s (bands at 75 k-points) and 16 s (bands at 189 k-points) on 4 vCPUs (AMD EPYC).", "r²SCAN single point with band energies, 3 runs (8 atoms, 392 k-points): from 10 s (bands at 320 k-points) to 11 s (bands at 450 k-points) on 16 vCPUs (AMD EPYC), summing to 31 s.", "BoltzTraP2, band interpolation and Boltzmann transport, 3 runs (8 atoms, 6 bands): from 10 s (75 irreducible k-points) to 16 s (450 irreducible k-points) on 4 vCPUs (AMD EPYC), summing to 40 s.", "Together these used 13 vCPU-minutes."]}}